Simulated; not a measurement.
{"formula": "MgZr2", "space_group": "I4/mmm", "property": "relaxed structure and formation energy", "method": {"name": "r²SCAN", "program": "dft", "known_error": "On alloys and other crystals with few anions or none in our tests, it missed measured formation enthalpies by 0.05 eV per atom and volumes by 1.5% on average. Its competing phases and elements may have used any of our builds. Put on one zero, their energies agreed within 0.13 meV per atom in nine of ten, but about one magnetic run in fifty ended in another state."}, "notes": ["A learned potential took the relaxation's first steps, and DFT finished it. No distortion of lower symmetry was looked for, except any that an order of spins or orbitals brings, so the crystal may be unstable against one.", "The hull is built from a list of measured and predicted phases of these elements, in the same method. Most of those were relaxed by a learned potential and then loosely by DFT, which in a few left the potential's cell as it was.", "In our tests the cohesive energies of 22 transition metals missed by 0.4 eV per atom on average, and a compound carries its elements' errors in proportion.", "The states at the Fermi level are averaged over about 0.1 eV.", "The formation energy is relative to hcp Mg and ω-Zr (lower in r²SCAN than its usual form)."], "caution": "Some of these results are doubtful; see the notes after them.", "structure": {"cell": {"a": 3.078, "c": 14.725}, "sites": [["Mg", "2a", 0, 0, 0], ["Zr", "4e", 0, 0, 0.3261]], "relaxed_in": "r²SCAN", "before_relaxation": {"source": "a calculated one from the Alexandria database", "space_group": "I4/mmm", "cell": {"a": 3.083, "c": 14.629}, "sites": [["Mg", "2a", 0, 0, 0], ["Zr", "4e", 0, 0, 0.3272]]}}, "values": {"formation_energy_eV_per_atom": -0.003, "energy_above_hull_meV_per_atom": 13, "cohesive_energy_eV_per_atom": 4.37, "band_gap_eV": 0.0, "states_at_fermi_level_per_eV_per_atom": 0.77, "unenhanced_sommerfeld_coefficient_mJ_per_K2_per_mol_of_atoms": 1.81, "density_g_per_cm3": 4.92, "volume_Å3_per_atom": 23.25, "magnetic_order": "none", "dimensions_of_bonding": 3, "is_polar": false, "nearest_neighbours_Å": {"Mg–Mg": 3.08, "Zr–Zr": 3.08}, "neighbours": {"Mg": "4 Mg at 3.08 Å and 8 Zr at 3.36 Å [cuboctahedron]", "Zr": "8 Zr (4 at 3.08 and 4 at 3.12 Å) and 4 Mg at 3.36 Å [cuboctahedron]"}, "lowest_mixture_of_other_formulas": [{"formula": "MgZr", "space_group": "P4/nmm", "share_of_atoms": 0.667, "formation_energy_eV_per_atom": -0.023, "structure_is_from": "OQMD"}, {"formula": "Zr", "share_of_atoms": 0.333}], "energy_above_that_mixture_meV_per_atom": 13}, "notes_on_the_results": {"notes": ["Learned potentials relaxed some other structures of this formula and put them higher, and DFT didn't calculate them, so one may still be lower. The nearest is in space group R-3m, and is estimated to lie about 50 meV per atom higher.", "The relaxed crystal is itself among the listed phases, one built by analogy.", "No lower state came from starting with parallel or opposed spins."]}, "run_times": {"relaxation_and_ground_state": ["The learned potential PET-MAD, first guess at the structure, which DFT may not use (3 atoms): 15 s on 4 vCPUs (Intel Xeon).", "r²SCAN single point, 10 runs: from 4 s (3 atoms, 512 k-points, light settings) to 12 s (6 atoms, 256 k-points, spin-polarised, light settings) on 4 vCPUs (AMD EPYC), summing to 74 s.", "r²SCAN relaxation (3 atoms, 576 k-points, 7 steps): 9 s on 4 vCPUs (AMD EPYC).", "r²SCAN relaxation (3 atoms, 3,125 k-points, 7 steps): 9 s on 16 vCPUs (AMD EPYC).", "r²SCAN single point with band energies (3 atoms, 675 k-points, bands at 283 k-points): 5 s on 4 vCPUs (AMD EPYC).", "Together these used 9.3 vCPU-minutes."]}}